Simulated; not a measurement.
{"material": "amorphous Si₈₆N₁₄ at 2.393 g/cm³", "family": "covalent amorphous films", "design": {"base": "Si", "second": "N", "second_percent": 14, "third": null, "third_percent": 0, "fourth": null, "fourth_percent": 0, "packing": 98}, "nominal_atomic_percent": {"N": 14.0, "Si": 86.0}, "method": "One cell of this glass, which learned potentials quenched from the melt and DFT then relaxed. One cell's values scatter about the glass's. Springs hindered gas molecules from forming while it was hot, and where there is Si they also hinder any O from bonding to C or H. The density is an input. So fast a quench leaves far more dangling bonds than a real film has, and the composition may really crystallise or unmix. VASP then calculated the cells in r²SCAN+rVV10 at one k-point, without spin. A cell counts as relaxed if no force is over 0.15 eV/Å. A learned potential proposes how the ions follow a strain or a field, and directions in which it slides are pinned. That can leave one cell's modulus a fifth too high. The moduli are Voigt's averages, an upper bound. Neighbours are counted within 0.4 Å of the sum of their covalent radii but not across four-membered rings, and their means are over the atoms other than hydrogen. The mean bond length averages each kind of bond's median, and leaves out bonds to hydrogen. The formation energy is from the elements' crystals and molecules, whose runs had their own cutoff and k-meshes, with no correction. The electrons' responses are plain r²SCAN's. The spectrum is of independent electrons on a finer mesh, with the empty bands raised by HSE06's shift. The index is at 633 nm, from ε∞ in a finite field, with that spectrum's dispersion. A defect's absorption can pull a cell's index below √ε∞.", "check_against_measurements": {"summary": "Against measurements on deposited films, at their measured densities, this method's mean error, and its root-mean-square error in a change, were: Young's modulus 15% high and 31% (9 cases, and 4 with no value); index 31% high and 76% (10 cases, and 7 with no value); dielectric constant κ 4% low and 23% (13 cases, and 1 with no value). Over amorphous materials of all sorts, they were 1% high and 2% for 50 bond lengths, and 1% high and 13% for 53 coordination numbers. The index did no better than predicting no change. No formation energy or thermal conductivity was compared.", "properties": {"Young's modulus": {"bar": "missed, with an error in a change of 31%, against a bar of 22% and 143% for predicting no change", "least_change_taken_as_resolved": "37%"}, "dielectric constant κ": {"bar": "missed, with an error in a change of 23%, against a bar of 15% and 40% for predicting no change", "least_change_taken_as_resolved": "27%"}, "mean bond length": {"bar": "missed, with an error in a change of 2.7% among films, against a bar of 2% and 22% for predicting no change", "least_change_taken_as_resolved": "4%"}, "mean coordination number": {"bar": "missed, with an error in a change of 13% (15% among films), against a bar of 10% and 69% for predicting no change", "least_change_taken_as_resolved": "17%"}}, "failed": {"refractive index": "an error in a change of 76%, against a bar of 3.5% and 18% for predicting no change"}}, "atoms_in_the_cell": {"N": 14, "Si": 86}, "density_g_per_cm3": 2.393, "youngs_modulus_gpa": 130.064, "mean_coordination": 3.86, "mean_bond_length_angstrom": 2.237, "formation_energy_ev_per_atom": 0.01, "pressure_gpa": -0.871, "bulk_modulus_gpa": 86.244, "shear_modulus_gpa": 52.082, "failures": [], "structure_from_the_learned_potential": {"cubic_cell_side_angstrom": 12.192, "positions_angstrom": {"N": [[10.75, 11.894, 6.709], [9.615, 2.274, 6.844], [4.203, 9.761, 3.81], [2.417, 3.778, 7.66], [11.548, 11.198, 10.825], [4.953, 5.578, 6.783], [9.765, 10.204, 8.783], [0.03, 2.084, 7.818], [4.218, 7.663, 1.732], [2.201, 7.699, 3.764], [4.91, 7.161, 4.408], [10.138, 0.81, 9.15], [0.348, 4.123, 5.676], [10.234, 0.756, 2.339]], "Si": [[7.778, 9.374, 5.099], [6.333, 5.918, 11.478], [1.204, 11.276, 4.912], [10.257, 11.271, 3.001], [7.136, 1.693, 4.406], [3.351, 8.854, 0.733], [6.537, 12.051, 8.389], [3.215, 6.592, 9.325], [10.835, 10.285, 7.404], [0.174, 3.475, 4.025], [9.514, 2.251, 10.0], [11.921, 6.449, 8.278], [5.41, 6.394, 1.455], [0.31, 3.085, 0.807], [1.223, 8.25, 11.742], [9.706, 6.133, 3.342], [2.185, 9.596, 6.308], [6.383, 10.473, 12.091], [9.787, 7.188, 7.819], [1.979, 5.061, 10.605], [1.127, 2.966, 6.756], [3.616, 10.616, 2.374], [3.592, 1.067, 0.239], [10.722, 1.191, 7.567], [0.625, 7.919, 2.979], [2.509, 3.143, 9.342], [5.218, 11.956, 1.35], [11.228, 11.858, 5.032], [6.5, 6.429, 6.888], [11.181, 4.508, 2.284], [10.872, 1.625, 3.779], [2.082, 4.631, 0.642], [0.661, 1.748, 9.427], [10.586, 6.443, 11.94], [7.906, 9.046, 1.097], [4.496, 9.633, 11.087], [9.907, 8.678, 5.97], [3.869, 8.09, 3.394], [8.123, 10.438, 3.006], [3.881, 4.823, 7.942], [6.652, 7.32, 4.651], [11.516, 3.021, 10.87], [8.682, 4.746, 4.909], [8.473, 5.568, 0.431], [11.228, 7.314, 4.599], [11.986, 10.007, 2.012], [4.212, 3.338, 0.551], [1.472, 11.464, 2.613], [9.611, 8.587, 11.623], [8.819, 1.377, 1.451], [1.716, 1.357, 1.638], [5.178, 4.274, 2.452], [7.249, 3.747, 3.329], [7.632, 6.985, 2.267], [3.995, 0.421, 6.292], [2.006, 1.198, 5.474], [5.201, 7.635, 10.031], [7.8, 1.747, 11.469], [4.287, 0.498, 8.701], [6.64, 8.362, 8.326], [3.183, 11.686, 10.582], [4.302, 10.34, 5.521], [5.331, 2.231, 5.693], [0.909, 10.005, 8.222], [7.078, 0.292, 2.61], [8.496, 5.34, 7.186], [5.971, 3.533, 11.228], [8.658, 3.183, 8.007], [2.254, 2.544, 3.585], [11.615, 9.797, 11.896], [0.472, 6.51, 1.064], [9.988, 11.474, 9.956], [8.893, 8.746, 9.298], [4.031, 6.016, 5.385], [4.91, 2.979, 9.225], [8.982, 3.672, 1.769], [9.219, 2.47, 5.17], [6.539, 2.188, 7.707], [6.338, 10.177, 6.826], [11.834, 5.236, 10.254], [1.281, 7.956, 9.337], [0.862, 11.649, 9.948], [7.636, 11.777, 10.558], [2.067, 7.294, 5.514], [0.246, 5.853, 6.039], [4.01, 3.845, 4.398]]}}, "structure_relaxed_by_dft": {"cubic_cell_side_angstrom": 12.192, "positions_angstrom": {"N": [[10.718, 11.885, 6.733], [9.595, 2.284, 6.866], [4.221, 9.775, 3.849], [2.426, 3.755, 7.646], [11.554, 11.214, 10.82], [4.945, 5.566, 6.765], [9.765, 10.203, 8.81], [0.023, 2.084, 7.812], [4.225, 7.716, 1.728], [2.215, 7.718, 3.761], [4.938, 7.116, 4.363], [10.132, 0.827, 9.17], [0.328, 4.107, 5.687], [10.201, 0.74, 2.361]], "Si": [[7.779, 9.303, 5.078], [6.342, 5.938, 11.492], [1.163, 11.258, 4.922], [10.206, 11.244, 3.019], [7.147, 1.71, 4.424], [3.362, 8.915, 0.737], [6.553, 12.038, 8.355], [3.234, 6.572, 9.338], [10.824, 10.272, 7.424], [0.142, 3.426, 4.048], [9.517, 2.29, 10.007], [11.926, 6.436, 8.268], [5.459, 6.466, 1.48], [0.281, 3.144, 0.821], [1.286, 8.323, 11.704], [9.781, 6.192, 3.338], [2.172, 9.588, 6.296], [6.417, 10.498, 12.073], [9.787, 7.177, 7.813], [2.022, 5.048, 10.618], [1.129, 2.951, 6.753], [3.62, 10.64, 2.419], [3.574, 1.068, 0.246], [10.705, 1.196, 7.576], [0.636, 7.951, 2.979], [2.516, 3.117, 9.336], [5.217, 11.96, 1.356], [11.172, 11.795, 5.049], [6.485, 6.454, 6.884], [11.058, 4.37, 2.362], [10.87, 1.575, 3.827], [2.085, 4.667, 0.667], [0.657, 1.728, 9.415], [10.648, 6.417, 11.94], [7.945, 9.042, 1.05], [4.508, 9.667, 11.095], [9.921, 8.672, 5.967], [3.889, 8.099, 3.403], [8.079, 10.393, 2.998], [3.882, 4.804, 7.94], [6.696, 7.232, 4.633], [11.538, 3.025, 10.869], [8.69, 4.79, 4.871], [8.504, 5.554, 0.367], [11.279, 7.326, 4.63], [11.952, 10.024, 2.012], [4.226, 3.332, 0.583], [1.46, 11.464, 2.629], [9.662, 8.571, 11.611], [8.763, 1.359, 1.484], [1.669, 1.356, 1.634], [5.162, 4.325, 2.46], [7.209, 3.78, 3.361], [7.729, 6.954, 2.197], [3.982, 0.44, 6.292], [1.99, 1.181, 5.466], [5.193, 7.653, 10.034], [7.794, 1.771, 11.48], [4.312, 0.483, 8.69], [6.642, 8.359, 8.333], [3.179, 11.695, 10.571], [4.295, 10.337, 5.571], [5.315, 2.24, 5.668], [0.895, 9.993, 8.208], [7.055, 0.267, 2.654], [8.482, 5.347, 7.164], [5.962, 3.559, 11.224], [8.635, 3.202, 8.017], [2.232, 2.517, 3.586], [11.639, 9.814, 11.894], [0.544, 6.627, 1.001], [9.977, 11.489, 9.974], [8.89, 8.736, 9.306], [4.032, 5.989, 5.343], [4.915, 3.002, 9.222], [8.876, 3.636, 1.748], [9.225, 2.492, 5.18], [6.513, 2.189, 7.682], [6.351, 10.157, 6.813], [11.885, 5.229, 10.231], [1.297, 7.939, 9.315], [0.86, 11.638, 9.926], [7.614, 11.818, 10.525], [2.077, 7.287, 5.505], [0.272, 5.843, 6.051], [3.976, 3.827, 4.384]]}}, "run_times": ["melt and quenches on learned NEPs in LAMMPS, and an anneal on PET-MAD-S 1.6, 6 runs (100 atoms): 3,147 to 4,572 s each on 4 vCPUs (AMD EPYC).", "r²SCAN+rVV10 relaxation in VASP, 6 runs (100 atoms): 517 to 1,412 s each on 16 vCPUs (AMD EPYC, Intel Xeon).", "r²SCAN response to a field in VASP, 3 runs (100 atoms): 2,027 to 2,761 s each on 16 vCPUs (AMD EPYC, Intel Xeon).", "r²SCAN+rVV10 force constants in VASP, 2 runs (100 atoms): 625 to 673 s each on 16 vCPUs (AMD EPYC).", "r²SCAN+rVV10 elastic constants in VASP, 5 runs (100 atoms): 1,142 to 1,935 s each on 16 vCPUs (AMD EPYC, Intel Xeon).", "HSE06 levels in VASP, 4 runs (100 atoms): 109 to 137 s each on 16 vCPUs (AMD EPYC).", "r²SCAN optical spectrum in VASP, 4 runs (100 atoms): 468 to 673 s each on 16 vCPUs (AMD EPYC, Intel Xeon).", "r²SCAN response to a field in VASP, with no result: 60 s on 16 vCPUs (Intel Xeon).", "r²SCAN+rVV10 force constants in VASP, with no result: 515 s on 16 vCPUs (AMD EPYC).", "r²SCAN+rVV10 elastic constants in VASP, with no result: 335 s on 16 vCPUs (AMD EPYC)."]}